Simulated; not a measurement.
{"formula": "SrAgInSn2", "space_group": "I-4m2", "property": "Mössbauer parameters", "of": {"nucleus": "119Sn"}, "method": {"name": "r²SCAN", "program": "dft", "known_error": "In our tests its isomer shifts missed 27 measured ones by 0.12 mm/s on average, and its splittings were typically a quarter off, and too large for tin(II)."}, "notes": ["The parameters are for atoms at rest. Velocities are for the γ ray of 23.87 keV. The splitting has the sign of eQVzz, for the excited level's tabulated quadrupole moment Q of −132 mb (Stone, IAEA, INDC(NDS)-0833, 2021).", "The isomer shift is against CaSnO₃ or SnO₂, from the density at the nucleus by a straight line that is fitted to the measured shifts of 27 sites. How well it ranks similar crystals hasn't been tested.", "Spin–orbit coupling is left out, which can move the gradients at and beside In and Sn. In our tests it moved some heavy elements' by next to nothing, and Bi's in Bi₂Se₃ by over half.", "The remaining notes are on the crystal's structure and ground state.", "r²SCAN puts grey tin, the reference for Sn, about 0.1 eV per atom too far below white tin, the metal (against the real difference in Mehl et al., arXiv:2010.07168). So a metal's formation energy can be about 0.1 eV too high for each Sn atom, as our fit to measured intermetallics also finds, with a wide scatter. That changes its energy above the hull only where elemental Sn is a competing phase."], "values": {"sites": {"Sn": {"isomer_shift_mm_per_s": 1.97, "quadrupole_splitting_mm_per_s": 0.98, "Vzz_1e21_V_per_m2": -11.4, "asymmetry": 0.46, "Vzz_axis": "at right angles to c"}}}, "structure": {"cell": {"a": 4.838, "c": 11.991}, "sites": [["Sr", "2a", 0, 0, 0], ["Ag", "2c", 0, 0.5, 0.25], ["In", "2d", 0, 0.5, 0.75], ["Sn", "4e", 0, 0, 0.3825]], "relaxed_in": "r²SCAN", "starting_structure": "a calculated one from the Alexandria database"}, "ground_state": {"method": "r²SCAN", "program": "dft", "energy_above_hull_meV_per_atom": 70, "magnetic_order": "none"}, "notes_on_the_results": {"notes": ["By Löwdin's projections, Sn's valence shell holds 1.34 s and 2.99 p electrons, of which the p orbital along the axis of Vzz holds 1.20 electrons, and the two across it 0.90 each on average. These counts move charge from anions to cations, so they compare only between sites with like neighbours, and to about 0.03 electron. In our tests such counts followed large changes of a gradient, but not always those of about 10%. In a few test crystals an s electron was worth about +3.6 mm/s of shift, and a p electron −0.4."]}, "run_times": {"this_property": ["r²SCAN single point with electric field gradients (5 atoms, 3,087 k-points): 16 s on 16 vCPUs (AMD EPYC).", "r²SCAN single point with electric field gradients (5 atoms, 1,600 k-points): 24 s on 4 vCPUs (AMD EPYC).", "r²SCAN single point (5 atoms, 600 k-points): 23 s on 4 vCPUs (AMD EPYC).", "Together these used 7.4 vCPU-minutes."]}}